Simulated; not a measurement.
{"formula": "Ca2Ge3O8", "space_group": "C2/m", "property": "point defect", "of": {"defect": "Ge vacancy", "site": ["Ge", "4h", 0, 0.2642, 0.5]}, "method": {"name": "HSE06 supercell at one k-point, with the atoms held where r²SCAN left them after a search in PBEsol, and corrected for its size", "program": "VASP 6.6.1, with our DFT code for the band gap and the permittivities, and pydefect 0.10.1 for the correction", "known_error": "This sort of defect wasn't checked systematically, but donors' levels deeper than 0.1 eV were 0.3 eV from measured ones on average, and anion vacancies' 0.5 eV; it binds localised holes less deeply than our study in r²SCAN, by up to 2 eV in the widest gaps."}, "notes": ["The remaining notes are on the crystal's structure and ground state.", "The gap in r²SCAN is typically 20 to 30% too narrow, by our tests."], "caution": "Some of these results are doubtful; see the notes after them.", "structure": {"cell": {"a": 11.143, "b": 5.88, "c": 4.92, "beta": 110.17}, "sites": [["Ca", "4i", 0.2771, 0, 0.8354], ["Ge", "2a", 0, 0, 0], ["Ge", "4h", 0, 0.2642, 0.5], ["O", "4i", 0.0972, 0, 0.4031], ["O", "4i", 0.3948, 0, 0.5387], ["O", "8j", 0.0983, 0.2205, 0.8899]], "relaxed_in": "r²SCAN", "starting_structure": "a calculated one from the Open Quantum Materials Database"}, "values": {"stable_charges": null, "transition_levels": null}, "ground_state": {"method": "r²SCAN", "program": "our DFT code", "energy_above_hull_meV_per_atom": 18, "magnetic_order": "none"}, "notes_on_the_results": {"notes": ["Charges from +2 to −4 were calculated, in a supercell of 78 atoms whose images lie 9.8 Å apart. There, at one mean-value k-point, away from Γ, VASP relaxed 65 defect structures with PBEsol, and then, with r²SCAN, the best at each charge that the defect held. A relaxation stops, often at its first step in the second functional, once it is predicted to gain under 4 meV more in the first or 8 meV in the second, and that gain is counted. One that runs out of steps may have up to 50 meV left. The size correction (after Kumagai and Oba) uses a static permittivity of 8.2 to 12.4 by axis. Of two sites it is on the one that is lowest at a charge of −4, by 2.04 eV in PBEsol. Its other charges were started only there, and on another site its levels may differ.", "VASP then ran HSE06 on eight of the defect's structures and on the perfect cell, with the atoms held. Those are the states that were stable in r²SCAN or might become so, and the hybrid hasn't tested any other charge. The valence-band top is the perfect cell's highest level, moved by r²SCAN's step from its k-point to the true top, and the gap of 5.1 eV is HSE06's by our DFT code.", "Its levels in HSE06 aren't settled, since not every run finished soundly.", "Counting from the valence-band top, the study from r²SCAN's energies, in the same gap, has (+2/+1) at 0.53 eV; (+1/0) at 1.52 eV; (0/−1) at 1.87 eV; (−1/−3) unsettled at 2.35 eV; (−3/−4) at 3.37 eV. That study's energy at a charge of −3 isn't plain r²SCAN's, whose self-interaction tends to spread a carrier. The trapped hole's energy is taken from its orbital, as calculated in the same structure without that carrier. Not all of that study's levels are settled.", "These further numbers aren't settled. By HSE06's own states, at +2, +1, 0, −1, −2, −3 and −4, (+2/+1) lies 0.68 eV above the valence-band top, (+1/0) lies 1.52 eV above the valence-band top, (0/−1) lies 1.87 eV above the valence-band top, (−1/−2) lies 2.47 eV below the conduction-band bottom, (−2/−3) lies 2.30 eV below the conduction-band bottom and (−3/−4) lies 2.18 eV below the conduction-band bottom."]}, "run_times": {"this_property": ["Our DFT code, r²SCAN single point (13 atoms, 60 k-points): 5 s on 4 vCPUs (Intel Xeon).", "Our DFT code, HSE06 single point with band energies (13 atoms, 32 k-points, bands at 4 k-points): 42 s on 16 vCPUs (AMD EPYC).", "Our DFT code, r²SCAN single point with band energies (13 atoms, 135 k-points, bands at 4 k-points): 11 s on 4 vCPUs (AMD EPYC).", "Our DFT code, r²SCAN DFPT Γ-point phonons, permittivity and Born charges with their ground state (13 atoms, 60 k-points, further k-points of its own for the field's response): 46 s on 4 vCPUs (Intel Xeon 6975P-C).", "pydefect, finite-size charge corrections, 71 runs: 2 to 6 s each on 4 vCPUs, summing to 3.5 min.", "Its runs, timed or not, include those on the perfect crystal, and the semilocal search for the defect's structures."]}}